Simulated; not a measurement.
{"formula": "BaLa2In2S7", "space_group": "Pbam", "property": "the gap and the moments in a hybrid functional", "method": {"name": "a hybrid functional, starting from the crystal as relaxed in r²SCAN", "program": "dft", "settings": {"hybrid": "B3LYP"}, "run_in": "B3LYP", "as_run": ["The DFT code calculated the crystal as relaxed in r²SCAN, with no atom moved, in B3LYP, which has 20% exact exchange at every range, with parameters fitted to molecules."], "in_general": "Bands and any moments are made self-consistent in the hybrid from the ground state's magnetic order, with atoms held and without spin–orbit coupling. The less a crystal screens, the more exact exchange it needs. In our tests against 125 nonmagnetic solids' measured gaps, HSE06 was mostly nearer where PBE0 gave under 5 eV, which averaged 0.5 too wide. PBE0 was nearer above. Beyond 6.5 eV both fell short. The DFT code gives the levels and the moments, and our own scripts find the band edges among them."}, "notes": ["The DFT code calculated the crystal as relaxed in r²SCAN, with no atom moved, in B3LYP, which has 20% exact exchange at every range, with parameters fitted to molecules."], "structure": {"cell": {"a": 11.678, "b": 12.505, "c": 4.09}, "sites": [["Ba", "2a", 0, 0, 0], ["La", "4g", 0.1195, 0.3551, 0], ["In", "4h", 0.2087, 0.6212, 0.5], ["S", "2d", 0, 0.5, 0.5], ["S", "4g", 0.1402, 0.7141, 0], ["S", "4h", 0.0861, 0.1944, 0.5], ["S", "4h", 0.2136, 0.9373, 0.5]], "relaxed_in": "r²SCAN", "starting_structure": "a calculated one from the Open Quantum Materials Database"}, "values": {"band_gap_by_B3LYP_in_eV": 2.59}, "notes_on_the_results": {"notes": ["Band gap (B3LYP): 2.59 eV, direct, at Γ. r²SCAN's own gap is 1.77 eV, and direct."]}, "run_times": {"this_calculation": ["B3LYP single point with band energies (24 atoms, 24 k-points, bands at 4 k-points): 41 s on 32 vCPUs (AMD EPYC)."]}}